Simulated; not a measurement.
{"material": "amorphous Ti₀.₇Ge₀.₃O₂ on InGaP₂", "family": "amorphous insulators on silicon, germanium and other cubic channels", "design": {"channel": "InGaP2", "host": "Ti", "guest": "Ge", "share": 0.3, "nitrogen": 0}, "what": "one periodic stack of amorphous Ti₀.₇Ge₀.₃O₂ and InGaP₂(001), with two interfaces", "formula": "Ga24In24Ti32Ge14O104P40", "method": "A stack is periodic, with two abrupt interfaces on InGaP₂(001), and has no native oxide, interlayer, hydrogen or fixed charge. Both of the channel's faces end in Ga and In. The insulator has just enough extra anions to take the electrons of the faces' cut bonds. The channel is an unstrained, ordered cell of eight atoms, and not a random alloy. The insulator was melted and quenched between the faces by the learned potential PET-MAD, with every mass set to 25 u, under restraints that keep the channel whole, its back bonds free of anions, the anions apart and the film unpolarised. Then r²SCAN relaxed it for up to about eight steps at one k-point, with the channel's inner planes held, and lined up the two sides by the potentials at their atoms. The insulator's edges are medians over 6 cells of the glass alone, which PET-MAD quenched and r²SCAN relaxed. They are from PBE0 with 1/ε∞ of exact exchange, in one snapshot of PET-MAD's zero-point and 300 K vibrations. The channel's edges are HSE06's at r²SCAN's lattice, with the valence edge raised as spin–orbit coupling raises r²SCAN's. The code is our DFT code, but for the channel's lattice and spin–orbit shift and the glass's ε∞, which are VASP's.", "check_against_measurements": {"summary": "This method failed its check, against internal photoemission from one group on 12 channels and photoemission from seven groups on silicon. Between channels, a change in the insulator's conduction edge over the channel's valence edge was 0.68 eV off (root mean square), where 0.5 was allowed and predicting no change gives 0.70. A change of insulator was 0.69 eV off for electrons, against 0.64, and 0.87 for holes, against 0.92. Without silica, both were about twice as far off as predicting no change. Against internal photoemission, the conduction edges of insulators other than silica lay 0.5 eV too low on silicon, on average, and 0.5 eV too high on germanium. Barriers for holes were 0.7 eV too high on average, and Al₂O₃'s and HfO₂'s on silicon 0.9 to 2.3 eV too high. Nine of the alloy channels weren't compared, SiGe among them. The channel's gap, which the barrier for electrons subtracts, is unchecked, as are the density, the permittivity and the bonds.", "properties": {}}, "caveats": ["The potential feels no long-range field, and it sets where the ions near the interface end up, and so the interface's dipole. Melting eight pairs again in r²SCAN moved their mean barriers by up to 0.7 eV, and the standard errors leave that out.", "A stack has a gap if r²SCAN gives it over 0.3 eV at its one k-point. The others are averaged in, and the mean is unsound if they are the majority.", "By our own rule, a cell is partly crystallised if its cations' strongest Bragg peak is over half a perfect crystal's. Glassy ones have 0.15 to 0.4 of it, and some lie between.", "The hybrid's gaps of these glasses can miss those of real films by about 2 eV either way. Silica's is 9.9 eV against a measured 8.9 (Afanas'ev and Stesmans, 2000)."], "this_stack": {"electron_barrier_ev": 1.336, "hole_barrier_ev": 2.473, "r2scan_gap_at_one_k_point_ev": 1.88}, "mean_of_all_stacks": {"electron_barrier_ev": 1.131, "hole_barrier_ev": 2.682, "percent_with_a_gap": 70.0}, "partly_crystallised": false, "strongest_bragg_peak_of_the_cations": 0.171, "mean_atom_of_the_channel_faces": {"bonds_to_insulator_anions": 2.25, "bonds_to_insulator_cations": 0.125, "bonds_along_the_face": 0.0, "share_with_under_four_bonds": 0.0}, "largest_force_left_ev_angstrom": 0.137, "quench_ps": 14.1, "structure_from_learned_potential": {"lattice_angstrom": [[11.355, 0.0, 0.0], [0.0, 11.355, 0.0], [0.0, 0.0, 33.324]], "sites_fractional": [["Ga", 0.0004, 0.9967, 0.416], ["In", 0.2555, 0.2469, 0.4244], ["Ga", 0.0012, 0.4944, 0.4212], ["In", 0.2761, 0.7912, 0.4333], ["Ga", 0.4914, 0.0055, 0.4292], ["In", 0.7156, 0.2224, 0.4295], ["Ga", 0.4742, 0.4872, 0.4225], ["In", 0.7565, 0.7658, 0.4245], ["P", 0.1152, 0.3664, 0.3819], ["P", 0.3867, 0.1234, 0.3818], ["P", 0.1178, 0.8618, 0.3824], ["P", 0.3763, 0.6335, 0.3842], ["P", 0.6063, 0.3658, 0.3844], ["P", 0.8768, 0.1317, 0.3837], ["P", 0.6059, 0.8753, 0.3847], ["P", 0.8811, 0.6254, 0.3842], ["Ga", 0.9968, 0.2483, 0.3401], ["In", 0.2476, 0.997, 0.3409], ["Ga", 0.9989, 0.745, 0.3402], ["In", 0.2496, 0.5019, 0.3415], ["Ga", 0.4982, 0.2471, 0.3396], ["In", 0.7459, 0.9976, 0.3413], ["Ga", 0.4975, 0.7455, 0.3411], ["In", 0.7442, 0.495, 0.3424], ["P", 0.1144, 0.125, 0.2981], ["P", 0.3856, 0.375, 0.2981], ["P", 0.1144, 0.625, 0.2981], ["P", 0.3856, 0.875, 0.2981], ["P", 0.6144, 0.125, 0.2981], ["P", 0.8856, 0.375, 0.2981], ["P", 0.6144, 0.625, 0.2981], ["P", 0.8856, 0.875, 0.2981], ["Ga", 0.0, 0.0, 0.2556], ["In", 0.25, 0.25, 0.2556], ["Ga", 0.0, 0.5, 0.2556], ["In", 0.25, 0.75, 0.2556], ["Ga", 0.5, 0.0, 0.2556], ["In", 0.75, 0.25, 0.2556], ["Ga", 0.5, 0.5, 0.2556], ["In", 0.75, 0.75, 0.2556], ["P", 0.1144, 0.375, 0.213], ["P", 0.3856, 0.125, 0.213], ["P", 0.1144, 0.875, 0.213], ["P", 0.3856, 0.625, 0.213], ["P", 0.6144, 0.375, 0.213], ["P", 0.8856, 0.125, 0.213], ["P", 0.6144, 0.875, 0.213], ["P", 0.8856, 0.625, 0.213], ["Ga", 0.0, 0.25, 0.1704], ["In", 0.25, 0.0, 0.1704], ["Ga", 0.0, 0.75, 0.1704], ["In", 0.25, 0.5, 0.1704], ["Ga", 0.5, 0.25, 0.1704], ["In", 0.75, 0.0, 0.1704], ["Ga", 0.5, 0.75, 0.1704], ["In", 0.75, 0.5, 0.1704], ["P", 0.1144, 0.125, 0.1278], ["P", 0.3856, 0.375, 0.1278], ["P", 0.1144, 0.625, 0.1278], ["P", 0.3856, 0.875, 0.1278], ["P", 0.6144, 0.125, 0.1278], ["P", 0.8856, 0.375, 0.1278], ["P", 0.6144, 0.625, 0.1278], ["P", 0.8856, 0.875, 0.1278], ["Ga", 0.9976, 0.0013, 0.0832], ["In", 0.2545, 0.2477, 0.0841], ["Ga", 0.0055, 0.4911, 0.0852], ["In", 0.2469, 0.7537, 0.0849], ["Ga", 0.5037, 0.9986, 0.0844], ["In", 0.7503, 0.2528, 0.0852], ["Ga", 0.4942, 0.5057, 0.0865], ["In", 0.7475, 0.7552, 0.0852], ["P", 0.1394, 0.3908, 0.0428], ["P", 0.3873, 0.1159, 0.0391], ["P", 0.1092, 0.8711, 0.0394], ["P", 0.3937, 0.6393, 0.0426], ["P", 0.6066, 0.3804, 0.046], ["P", 0.8918, 0.1393, 0.0412], ["P", 0.6332, 0.8967, 0.0407], ["P", 0.8732, 0.6111, 0.0461], ["Ga", 0.0357, 0.2535, 0.0033], ["In", 0.2525, 0.9912, 0.9945], ["Ga", 0.9869, 0.7295, 0.0049], ["In", 0.2427, 0.5608, 0.9947], ["Ga", 0.501, 0.2566, 0.0027], ["In", 0.7452, 0.0481, 0.9917], ["Ga", 0.5131, 0.7696, 0.0022], ["In", 0.7192, 0.5202, 0.0012], ["O", 0.2927, 0.123, 0.7292], ["O", 0.0665, 0.6086, 0.9792], ["O", 0.7501, 0.2994, 0.7535], ["O", 0.1223, 0.7883, 0.4903], ["Ge", 0.1287, 0.1091, 0.493], ["Ge", 0.0903, 0.4992, 0.6593], ["Ge", 0.8549, 0.9204, 0.4979], ["O", 0.0465, 0.87, 0.8214], ["O", 0.9719, 0.628, 0.8399], ["O", 0.4791, 0.0358, 0.889], ["O", 0.4663, 0.6344, 0.8226], ["Ti", 0.8288, 0.1829, 0.7889], ["O", 0.6008, 0.2352, 0.6502], ["Ti", 0.9306, 0.2868, 0.8804], ["O", 0.7174, 0.5476, 0.5269], ["O", 0.0858, 0.2142, 0.5802], ["O", 0.8403, 0.771, 0.883], ["O", 0.6903, 0.9452, 0.9369], ["O", 0.9159, 0.8216, 0.5336], ["O", 0.816, 0.2478, 0.9166], ["O", 0.9088, 0.2029, 0.8363], ["O", 0.5489, 0.3876, 0.8257], ["Ti", 0.6409, 0.1483, 0.5186], ["O", 0.1924, 0.5879, 0.5328], ["O", 0.5277, 0.7118, 0.5185], ["O", 0.0049, 0.7067, 0.7582], ["O", 0.5806, 0.2641, 0.893], ["Ti", 0.7252, 0.263, 0.6168], ["O", 0.1177, 0.126, 0.9787], ["O", 0.2078, 0.686, 0.8135], ["O", 0.7544, 0.4325, 0.6773], ["O", 0.6011, 0.0985, 0.4564], ["O", 0.3317, 0.7817, 0.8796], ["O", 0.6696, 0.4425, 0.9467], ["O", 0.1173, 0.5742, 0.448], ["Ge", 0.0767, 0.8788, 0.5315], ["O", 0.3794, 0.3805, 0.453], ["O", 0.5928, 0.5548, 0.4531], ["O", 0.8818, 0.0352, 0.7792], ["Ti", 0.0258, 0.4896, 0.9402], ["O", 0.4426, 0.5288, 0.9173], ["Ti", 0.5936, 0.5338, 0.8163], ["Ti", 0.824, 0.5659, 0.8686], ["Ti", 0.832, 0.6601, 0.541], ["O", 0.0447, 0.1735, 0.9006], ["O", 0.0175, 0.2189, 0.4932], ["Ti", 0.3729, 0.3296, 0.5081], ["O", 0.2581, 0.2056, 0.4864], ["Ti", 0.4817, 0.1935, 0.6839], ["Ti", 0.3451, 0.642, 0.5236], ["O", 0.3466, 0.8043, 0.655], ["Ti", 0.2851, 0.1772, 0.7802], ["O", 0.6119, 0.4691, 0.7621], ["O", 0.262, 0.3575, 0.5466], ["O", 0.0951, 0.8246, 0.6657], ["Ti", 0.1355, 0.78, 0.7712], ["Ti", 0.0489, 0.052, 0.9318], ["Ge", 0.8096, 0.5251, 0.6344], ["O", 0.8983, 0.0289, 0.9528], ["Ti", 0.7043, 0.7796, 0.6212], ["Ti", 0.1112, 0.5267, 0.8469], ["O", 0.9427, 0.6142, 0.5037], ["O", 0.3728, 0.9831, 0.5955], ["O", 0.3493, 0.2803, 0.6709], ["O", 0.6086, 0.6545, 0.976], ["O", 0.3318, 0.6622, 0.4736], ["Ti", 0.8458, 0.8792, 0.9272], ["O", 0.3421, 0.2683, 0.8878], ["O", 0.5577, 0.7597, 0.9051], ["Ti", 0.874, 0.62, 0.7728], ["Ge", 0.2314, 0.786, 0.9208], ["O", 0.4964, 0.235, 0.5184], ["O", 0.8823, 0.7932, 0.9688], ["O", 0.2012, 0.9982, 0.5257], ["O", 0.1056, 0.9341, 0.7522], ["O", 0.6839, 0.1858, 0.5684], ["Ti", 0.0051, 0.8534, 0.6231], ["O", 0.4567, 0.8914, 0.9673], ["O", 0.9062, 0.4044, 0.4541], ["O", 0.4547, 0.0376, 0.6735], ["O", 0.0538, 0.4237, 0.886], ["O", 0.5733, 0.8647, 0.6308], ["O", 0.2019, 0.6033, 0.6642], ["O", 0.6566, 0.561, 0.8753], ["O", 0.7714, 0.6228, 0.7341], ["Ti", 0.7514, 0.4547, 0.7295], ["Ti", 0.052, 0.3726, 0.7556], ["O", 0.1096, 0.7125, 0.8979], ["Ti", 0.5772, 0.6039, 0.921], ["O", 0.9761, 0.3629, 0.9665], ["O", 0.1266, 0.0698, 0.4418], ["Ti", 0.5954, 0.2919, 0.7795], ["O", 0.704, 0.7799, 0.5644], ["O", 0.1659, 0.1069, 0.8062], ["O", 0.3321, 0.7938, 0.547], ["Ti", 0.0177, 0.1589, 0.6262], ["O", 0.7323, 0.9915, 0.5186], ["O", 0.9963, 0.0026, 0.5093], ["O", 0.1977, 0.9365, 0.936], ["O", 0.9798, 0.2405, 0.7605], ["O", 0.992, 0.9194, 0.899], ["Ge", 0.223, 0.749, 0.6797], ["O", 0.7661, 0.41, 0.6012], ["O", 0.8422, 0.4165, 0.8581], ["O", 0.674, 0.1763, 0.8072], ["O", 0.9106, 0.469, 0.7548], ["O", 0.5201, 0.9569, 0.5288], ["Ti", 0.2223, 0.2456, 0.7002], ["O", 0.2858, 0.7201, 0.9633], ["Ti", 0.3593, 0.9427, 0.5439], ["O", 0.6966, 0.6327, 0.64], ["O", 0.882, 0.9101, 0.4455], ["O", 0.2693, 0.5277, 0.8647], ["Ge", 0.121, 0.3608, 0.5684], ["O", 0.2085, 0.4537, 0.9445], ["Ti", 0.9961, 0.7846, 0.8655], ["O", 0.1139, 0.1732, 0.6686], ["O", 0.096, 0.4415, 0.8043], ["O", 0.5188, 0.2368, 0.7349], ["Ge", 0.6775, 0.2943, 0.9312], ["O", 0.7569, 0.244, 0.4932], ["O", 0.383, 0.9208, 0.4573], ["Ge", 0.4333, 0.9234, 0.6403], ["O", 0.4509, 0.4969, 0.5227], ["O", 0.9474, 0.5545, 0.6591], ["Ti", 0.4638, 0.186, 0.8668], ["O", 0.8469, 0.835, 0.634], ["O", 0.217, 0.3089, 0.7561], ["Ge", 0.5826, 0.5693, 0.5046], ["O", 0.8723, 0.6169, 0.5886], ["O", 0.8656, 0.2064, 0.6334], ["O", 0.7571, 0.6022, 0.8128], ["Ge", 0.6236, 0.8423, 0.5237], ["O", 0.0038, 0.0069, 0.6146], ["O", 0.6363, 0.1987, 0.973], ["O", 0.2414, 0.7484, 0.7314], ["Ti", 0.0394, 0.012, 0.7913], ["Ge", 0.331, 0.6599, 0.8455], ["O", 0.4115, 0.3325, 0.9656], ["O", 0.4214, 0.186, 0.8119], ["Ti", 0.5351, 0.911, 0.9199], ["O", 0.8922, 0.5584, 0.9208], ["O", 0.7316, 0.7905, 0.4871], ["O", 0.1057, 0.3959, 0.6991], ["O", 0.1263, 0.4296, 0.6146], ["Ti", 0.3445, 0.3967, 0.922], ["Ti", 0.9116, 0.3301, 0.5006], ["O", 0.9997, 0.4065, 0.5392], ["O", 0.1002, 0.8195, 0.5787], ["Ge", 0.0921, 0.6314, 0.4955]]}, "structure_after_r2scan": {"lattice_angstrom": [[11.355, 0.0, 0.0], [0.0, 11.355, 0.0], [0.0, 0.0, 33.324]], "sites_fractional": [["Ga", 0.0076, 0.0042, 0.4162], ["In", 0.2524, 0.247, 0.4258], ["Ga", 0.0041, 0.4983, 0.4204], ["In", 0.2777, 0.7993, 0.4354], ["Ga", 0.494, 0.0082, 0.4313], ["In", 0.7201, 0.2269, 0.4288], ["Ga", 0.4767, 0.4914, 0.4222], ["In", 0.7614, 0.7698, 0.4238], ["P", 0.1168, 0.3675, 0.382], ["P", 0.3882, 0.1261, 0.3837], ["P", 0.1214, 0.8651, 0.3832], ["P", 0.3768, 0.639, 0.385], ["P", 0.6073, 0.368, 0.3841], ["P", 0.8797, 0.135, 0.3837], ["P", 0.6056, 0.8767, 0.3858], ["P", 0.8845, 0.6296, 0.3836], ["Ga", 0.9985, 0.2503, 0.3397], ["In", 0.2508, 0.9999, 0.3413], ["Ga", 0.0019, 0.7486, 0.3399], ["In", 0.2517, 0.5043, 0.3419], ["Ga", 0.4988, 0.2479, 0.3398], ["In", 0.7472, 0.9991, 0.342], ["Ga", 0.4985, 0.7469, 0.3411], ["In", 0.7462, 0.4971, 0.3424], ["P", 0.1144, 0.125, 0.2981], ["P", 0.3856, 0.375, 0.2981], ["P", 0.1144, 0.625, 0.2981], ["P", 0.3856, 0.875, 0.2981], ["P", 0.6144, 0.125, 0.2981], ["P", 0.8856, 0.375, 0.2981], ["P", 0.6144, 0.625, 0.2981], ["P", 0.8856, 0.875, 0.2981], ["Ga", 0.0, 0.0, 0.2556], ["In", 0.25, 0.25, 0.2556], ["Ga", 0.0, 0.5, 0.2556], ["In", 0.25, 0.75, 0.2556], ["Ga", 0.5, 0.0, 0.2556], ["In", 0.75, 0.25, 0.2556], ["Ga", 0.5, 0.5, 0.2556], ["In", 0.75, 0.75, 0.2556], ["P", 0.1144, 0.375, 0.213], ["P", 0.3856, 0.125, 0.213], ["P", 0.1144, 0.875, 0.213], ["P", 0.3856, 0.625, 0.213], ["P", 0.6144, 0.375, 0.213], ["P", 0.8856, 0.125, 0.213], ["P", 0.6144, 0.875, 0.213], ["P", 0.8856, 0.625, 0.213], ["Ga", 0.0, 0.25, 0.1704], ["In", 0.25, 0.0, 0.1704], ["Ga", 0.0, 0.75, 0.1704], ["In", 0.25, 0.5, 0.1704], ["Ga", 0.5, 0.25, 0.1704], ["In", 0.75, 0.0, 0.1704], ["Ga", 0.5, 0.75, 0.1704], ["In", 0.75, 0.5, 0.1704], ["P", 0.1144, 0.125, 0.1278], ["P", 0.3856, 0.375, 0.1278], ["P", 0.1144, 0.625, 0.1278], ["P", 0.3856, 0.875, 0.1278], ["P", 0.6144, 0.125, 0.1278], ["P", 0.8856, 0.375, 0.1278], ["P", 0.6144, 0.625, 0.1278], ["P", 0.8856, 0.875, 0.1278], ["Ga", 0.9968, 0.0001, 0.0835], ["In", 0.2547, 0.2476, 0.0838], ["Ga", 0.0052, 0.491, 0.0853], ["In", 0.2478, 0.7526, 0.0844], ["Ga", 0.5037, 0.9961, 0.0844], ["In", 0.7521, 0.2502, 0.0857], ["Ga", 0.4955, 0.5036, 0.0863], ["In", 0.7486, 0.7534, 0.085], ["P", 0.137, 0.39, 0.0423], ["P", 0.3856, 0.1113, 0.039], ["P", 0.1053, 0.8678, 0.0394], ["P", 0.3927, 0.6342, 0.0423], ["P", 0.6097, 0.3772, 0.0463], ["P", 0.8875, 0.1333, 0.0412], ["P", 0.6314, 0.8917, 0.0401], ["P", 0.8709, 0.6069, 0.0456], ["Ga", 0.0277, 0.2516, 0.0047], ["In", 0.2406, 0.9941, 0.9952], ["Ga", 0.9834, 0.7256, 0.0041], ["In", 0.2388, 0.5597, 0.9943], ["Ga", 0.5047, 0.2501, 0.0044], ["In", 0.739, 0.042, 0.9909], ["Ga", 0.5151, 0.7594, 0.0019], ["In", 0.7208, 0.5117, 0.9994], ["O", 0.2997, 0.1337, 0.7281], ["O", 0.0609, 0.6038, 0.978], ["O", 0.7706, 0.3228, 0.7496], ["O", 0.1278, 0.7919, 0.4886], ["Ge", 0.1257, 0.1192, 0.4953], ["Ge", 0.0984, 0.497, 0.6524], ["Ge", 0.8612, 0.9262, 0.4968], ["O", 0.0214, 0.881, 0.82], ["O", 0.979, 0.6321, 0.8383], ["O", 0.4684, 0.0243, 0.8907], ["O", 0.4799, 0.6389, 0.8241], ["Ti", 0.8524, 0.1947, 0.7796], ["O", 0.6199, 0.2351, 0.6504], ["Ti", 0.9274, 0.286, 0.8753], ["O", 0.7232, 0.5543, 0.5253], ["O", 0.101, 0.2051, 0.5683], ["O", 0.8392, 0.7664, 0.8826], ["O", 0.6839, 0.9367, 0.9356], ["O", 0.9246, 0.8245, 0.531], ["O", 0.803, 0.246, 0.9078], ["O", 0.9205, 0.2076, 0.8288], ["O", 0.5753, 0.3888, 0.8202], ["Ti", 0.643, 0.1492, 0.5171], ["O", 0.195, 0.5967, 0.5329], ["O", 0.5344, 0.7185, 0.5178], ["O", 0.0432, 0.6948, 0.7597], ["O", 0.5598, 0.2623, 0.8924], ["Ti", 0.7367, 0.2665, 0.6138], ["O", 0.1092, 0.1271, 0.9783], ["O", 0.2638, 0.75, 0.8042], ["O", 0.7587, 0.458, 0.677], ["O", 0.6066, 0.102, 0.4565], ["O", 0.3415, 0.7905, 0.8828], ["O", 0.6645, 0.4345, 0.9449], ["O", 0.1234, 0.5728, 0.4478], ["Ge", 0.0837, 0.8844, 0.5297], ["O", 0.383, 0.3839, 0.4531], ["O", 0.596, 0.5627, 0.4518], ["O", 0.9096, 0.0506, 0.7653], ["Ti", 0.0208, 0.4807, 0.9413], ["O", 0.4374, 0.5148, 0.9149], ["Ti", 0.6068, 0.5413, 0.8138], ["Ti", 0.8257, 0.5687, 0.8673], ["Ti", 0.8385, 0.6656, 0.5391], ["O", 0.0333, 0.1735, 0.8994], ["O", 0.0085, 0.2229, 0.4879], ["Ti", 0.3793, 0.337, 0.5076], ["O", 0.2516, 0.2205, 0.4892], ["Ti", 0.4957, 0.1971, 0.6822], ["Ti", 0.3497, 0.6456, 0.5238], ["O", 0.3572, 0.808, 0.643], ["Ti", 0.2857, 0.1836, 0.7796], ["O", 0.6243, 0.4916, 0.7579], ["O", 0.2748, 0.3749, 0.5485], ["O", 0.1074, 0.8188, 0.6634], ["Ti", 0.1803, 0.7719, 0.7584], ["Ti", 0.0398, 0.054, 0.9315], ["Ge", 0.8161, 0.5361, 0.6323], ["O", 0.8892, 0.03, 0.9519], ["Ti", 0.7163, 0.7969, 0.6192], ["Ti", 0.1061, 0.5235, 0.8498], ["O", 0.9469, 0.6169, 0.5015], ["O", 0.3827, 0.9952, 0.5879], ["O", 0.3696, 0.2922, 0.6707], ["O", 0.6045, 0.6415, 0.9749], ["O", 0.337, 0.6655, 0.4739], ["Ti", 0.8408, 0.8763, 0.9266], ["O", 0.3226, 0.2547, 0.8934], ["O", 0.5609, 0.7436, 0.9043], ["Ti", 0.8991, 0.6348, 0.7746], ["Ge", 0.2294, 0.791, 0.9209], ["O", 0.4974, 0.2363, 0.5172], ["O", 0.8782, 0.7928, 0.9687], ["O", 0.2054, 0.0012, 0.5233], ["O", 0.1374, 0.9233, 0.7488], ["O", 0.6881, 0.1911, 0.5669], ["Ti", 0.0188, 0.8729, 0.6228], ["O", 0.4586, 0.8763, 0.9662], ["O", 0.901, 0.411, 0.4516], ["O", 0.4519, 0.0451, 0.6688], ["O", 0.0565, 0.4141, 0.8873], ["O", 0.5843, 0.8839, 0.6263], ["O", 0.2089, 0.6013, 0.6421], ["O", 0.6621, 0.5514, 0.8742], ["O", 0.7985, 0.6501, 0.7349], ["Ti", 0.765, 0.4851, 0.7287], ["Ti", 0.0698, 0.3954, 0.7529], ["O", 0.1128, 0.7217, 0.8941], ["Ti", 0.5746, 0.5883, 0.9199], ["O", 0.962, 0.3583, 0.9678], ["O", 0.1321, 0.0768, 0.4434], ["Ti", 0.6217, 0.3019, 0.7741], ["O", 0.7132, 0.786, 0.563], ["O", 0.1613, 0.1103, 0.8017], ["O", 0.3378, 0.8016, 0.5437], ["Ti", 0.0408, 0.1838, 0.6215], ["O", 0.7422, 0.9985, 0.5185], ["O", 0.9998, 0.0102, 0.5102], ["O", 0.1923, 0.9401, 0.936], ["O", 0.9959, 0.2656, 0.7526], ["O", 0.9865, 0.9202, 0.8994], ["Ge", 0.2383, 0.7377, 0.6657], ["O", 0.7658, 0.4178, 0.6012], ["O", 0.8557, 0.4223, 0.8529], ["O", 0.6971, 0.1768, 0.7961], ["O", 0.9245, 0.4861, 0.7551], ["O", 0.5323, 0.9661, 0.526], ["Ti", 0.2392, 0.2614, 0.6993], ["O", 0.2739, 0.7205, 0.9638], ["Ti", 0.3665, 0.9488, 0.536], ["O", 0.7096, 0.6513, 0.6383], ["O", 0.8889, 0.916, 0.4446], ["O", 0.2617, 0.5584, 0.8566], ["Ge", 0.1285, 0.3576, 0.5624], ["O", 0.2053, 0.4498, 0.9445], ["Ti", 0.9928, 0.792, 0.864], ["O", 0.1304, 0.1972, 0.6662], ["O", 0.104, 0.4452, 0.805], ["O", 0.5308, 0.2386, 0.7337], ["Ge", 0.6688, 0.2874, 0.9277], ["O", 0.7555, 0.2513, 0.4924], ["O", 0.3844, 0.929, 0.4626], ["Ge", 0.4401, 0.9353, 0.6329], ["O", 0.4585, 0.5025, 0.5219], ["O", 0.9576, 0.5544, 0.6562], ["Ti", 0.4425, 0.1722, 0.8707], ["O", 0.8595, 0.8564, 0.6298], ["O", 0.232, 0.3218, 0.7555], ["Ge", 0.5879, 0.5762, 0.5033], ["O", 0.8796, 0.6198, 0.5865], ["O", 0.8846, 0.2185, 0.6271], ["O", 0.7661, 0.6098, 0.812], ["Ge", 0.6307, 0.8474, 0.5227], ["O", 0.0341, 0.0273, 0.6191], ["O", 0.6344, 0.1945, 0.9709], ["O", 0.2668, 0.7161, 0.7164], ["Ti", 0.051, 0.0019, 0.785], ["Ge", 0.3437, 0.6838, 0.8431], ["O", 0.4064, 0.3294, 0.9709], ["O", 0.4091, 0.1799, 0.8163], ["Ti", 0.53, 0.8943, 0.9188], ["O", 0.8926, 0.553, 0.9195], ["O", 0.7382, 0.7969, 0.4861], ["O", 0.133, 0.421, 0.6973], ["O", 0.1016, 0.3885, 0.6142], ["Ti", 0.3422, 0.3834, 0.9262], ["Ti", 0.9089, 0.337, 0.4979], ["O", 0.009, 0.4109, 0.5346], ["O", 0.1046, 0.832, 0.5779], ["Ge", 0.0967, 0.6345, 0.4943]]}, "definitions": "The barrier for holes is the channel's valence edge less the insulator's, and that for electrons is the insulator's conduction edge less the channel's. By our own rule, the glass's valence edge passes over one filled level for every 20 anions, which in oxides usually puts it 0.2 to 0.7 eV under the highest, and with nitrogen can put it further. Its conduction edge passes over up to as many empty levels that are spread over fewer than ten atoms.", "run_times": ["r²SCAN and HSE06 on the channel's crystal in our DFT code (8 atoms): 85 s on 16 vCPUs (Intel Xeon).", "melt, quench and vibrations of the glass with PET-MAD, 6 runs (108 atoms): 2,069 to 2,757 s each on 4 vCPUs (AMD EPYC).", "r²SCAN relaxation of the glass in our DFT code, 6 runs (108 atoms): 284 to 808 s each on 16 vCPUs (AMD EPYC, Intel Xeon).", "levels of the glass in our DFT code, once with HSE06 and twice with dielectric-dependent PBE0, 6 runs (108 atoms): 368 to 1,168 s each on 16 vCPUs (AMD EPYC, Intel Xeon).", "melt and quench of the insulator on the channel with PET-MAD, 10 runs (238 atoms): 1,126 to 1,318 s each on 16 vCPUs (AMD EPYC).", "r²SCAN relaxation of the stack in our DFT code, 10 runs (238 atoms): 188 to 605 s each on 16 vCPUs (AMD EPYC, Intel Xeon)."]}